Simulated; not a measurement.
{"formula": "MnSnF4", "space_group": "C2/c", "property": "effective masses", "method": {"name": "r²SCAN+U without spin–orbit coupling or phonons, as the bare bands' conductivity masses, averaged over each edge's carriers at 300 K", "program": "The DFT code and BoltzTraP2 26.3.1"}, "notes": ["A carrier's mass is the harmonic mean over directions.", "The distance to the next band is the least at one k-point, among the states within 0.1 eV of the edge.", "Spin–orbit coupling on its heavy atoms can change the masses markedly.", "The moments are held in their order, which a real crystal may have lost at 300 K. Another order, even of nearly the same energy, can halve or double a heavy mass.", "These masses can depend strongly on the U, and with the same U two codes differed by a quarter in one of our tests. Real carriers in such a crystal may hop as small polarons, which are left out.", "Coordinates of k are in the reciprocal axes of the conventional cell.", "The remaining notes are on the crystal's structure and ground state.", "In our tests on five chlorides and bromides, the gap in r²SCAN with a U was up to 1.5 eV too narrow. We have tested no fluoride, whose gap may be several eV too narrow.", "r²SCAN+U can choose the wrong magnetic order, or give one to a crystal that really has none."], "caution": "Some of these results are doubtful; see the notes after them.", "structure": {"cell": {"a": 11.993, "b": 5.635, "c": 5.59, "beta": 111.12}, "sites": [["Mn", "4e", 0, 0.198, 0.25], ["Sn", "4c", 0.25, 0.25, 0], ["F", "8f", 0.1106, 0.0509, 0.6147], ["F", "8f", 0.1274, 0.4305, 0.2223]], "relaxed_in": "r²SCAN+U (U = 1.7 eV on Mn)", "starting_structure": "a calculated one from the Alexandria database"}, "values": {"electron_mass_mₑ": 0.53, "electron_masses_by_direction_mₑ": {"at 4° from the normal to the bc plane": 0.47, "at 4° from c": 0.56, "along b": 0.58}, "electron_density_of_states_mass_mₑ": 0.53, "effective_density_of_conduction_states_at_300_K_per_cm3": 9.6e+18, "conduction_bottom_at": "zone-boundary point k = (1, 0, 0)", "distance_to_the_next_conduction_band_of_its_spin_eV": 1.35, "hole_mass_mₑ": 6.3, "hole_masses_by_direction_mₑ": {"along b": 4.6, "at 6° from c": 4.7, "at 6° from the normal to the bc plane": 20}, "hole_density_of_states_mass_mₑ": 6.7, "effective_density_of_valence_states_at_300_K_per_cm3": 4.4e+20, "valence_top_at": "zone-boundary point k = (1, 0, 0)", "distance_to_the_next_valence_band_of_its_spin_eV": 0.2}, "ground_state": {"method": "r²SCAN+U", "program": "dft", "energy_above_hull_meV_per_atom": 94, "magnetic_order": "antiferromagnetic"}, "notes_on_the_results": {"notes": ["The remaining notes are on the crystal's structure and ground state.", "Another structure of this formula, one from Alexandria in space group P-1, lies 76 meV per atom below the crystal."], "on_the_method": {"known_error": "We have no test on magnets or on bands as narrow as its holes', whose masses depend strongly on the functional and the U, and whose real carriers often hop as small polarons."}}, "run_times": {"this_property": ["r²SCAN+U single point with band energies, 5 runs (12 atoms, 216 k-points, spin-polarised): from 42 s (bands at 95 k-points) to 76 s (bands at 284 k-points) on 16 vCPUs (Intel Xeon), summing to 4.4 min.", "BoltzTraP2, band interpolation and Boltzmann transport (12 atoms, 6 bands, 501 irreducible k-points): 7 s on 4 vCPUs (Intel Xeon).", "Together these used 71 vCPU-minutes."]}}